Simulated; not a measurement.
{"formula": "Rb2NaUTe4", "space_group": "P2/m", "property": "orbital make-up of the electronic states", "method": {"name": "r²SCAN+rVV10, with Löwdin's projections of the states", "program": "our DFT code", "known_error": "In our tests on 61 crystals, our DFT code and VASP agreed within 0.05 eV on a centre and 1 point on a share nine times in ten, but another choice of orbitals often changes a share by 10 to 60% of itself, and typically moves a centre by 0.1 eV, or by 0.3 for an early metal's d and 0.7 for a metal's p."}, "notes": ["Our DFT code projects the states on free atoms' orbitals, made orthogonal by Löwdin's method, and our own script averages over energy, so counts and shares are approximate.", "A shell's centre is the mean energy of the middle 80% of its filled states, over all its element's atoms, and its marks are the means around their 10% and 90% points. Its count includes its share of the bonds, so a formally empty shell has one too.", "Energies are from the valence-band top, and states are counted down to −12 eV, or −17 for Rb 4p, U 6d, Te 5s and Te 5p. A shell may have gaps between its marks, so its centre is a mean and needn't be a level. Weight in a distant band can pull a mark far out, and the centre too.", "In reality the 5f states of U are much changed by spin–orbit coupling and by correlation, which are left out, so their figures are only a rough guide.", "The shares of the highest filled and the lowest empty state are means over any states that are degenerate with them. Those within 0.3 eV can differ, since a flatter band nearby can outweigh that state.", "The rest of the states lies in shells that aren't named, such as most elements' outer s, or in no orbital, as between the atoms. Most metals' empty p shells aren't projected on, so their neighbours' counts and shares take in part of that weight.", "The d shell of U is wide enough to take in part of the neighbours' states, so its weight in the filled states can be too high.", "These states are calculated without spin–orbit coupling, which would split Rb 4p and Te 5p.", "The remaining notes are on the crystal's structure and ground state.", "A partly filled 5f shell has several states in r²SCAN, and a calculation can end in one that is up to 0.1 eV per atom above the lowest, with another gap and another ranking of the magnetic orders.", "The ground state's moments on uranium are the spins alone, without the orbital moments that spin–orbit coupling brings. The real moments on uranium, and their order, may be quite different, or they may vanish.", "r²SCAN+rVV10 can choose the wrong magnetic order, or give one to a crystal that really has none."], "caution": "The crystal's structure or ground state is in some doubt; see the notes after the results.", "values": {"filled_shells": {"Rb 4p": {"electrons_per_atom": 6.0, "centre_eV": -11.08, "lower_mark_eV": -11.5, "upper_mark_eV": -10.4}, "U 6d": {"electrons_per_atom": 2.6, "centre_eV": null, "lower_mark_eV": null, "upper_mark_eV": -1.1}, "U 5f": {"electrons_per_atom": 2.9, "centre_eV": -0.79, "lower_mark_eV": -1.4, "upper_mark_eV": -0.4}, "Te 5s": {"electrons_per_atom": 1.7, "centre_eV": -9.83, "lower_mark_eV": -10.7, "upper_mark_eV": -9.2}, "Te 5p": {"electrons_per_atom": 4.7, "centre_eV": -1.39, "lower_mark_eV": -2.6, "upper_mark_eV": -0.3}}, "shares_within_0.3_eV_of_the_valence_band_top_percent": {"Te 5p": 89, "U 5f": 7, "U 6d": 2, "the rest": 2}, "shares_within_0.3_eV_of_the_conduction_band_bottom_percent": {"U 5f": 72, "Te 5p": 22, "U 6d": 2, "Te 5s": 1, "the rest": 2}, "shares_of_the_highest_filled_state_percent": {"Te 5p": 96, "U 6d": 1, "the rest": 3}, "shares_of_the_lowest_empty_state_percent": {"U 5f": 77, "Te 5p": 14, "U 6d": 6, "Te 5s": 1, "the rest": 2}}, "structure": {"cell": {"a": 7.895, "b": 4.606, "c": 8.696, "beta": 107.33}, "sites": [["Rb", "1a", 0, 0, 0], ["Rb", "1e", 0.5, 0.5, 0], ["Na", "1f", 0, 0.5, 0.5], ["U", "1g", 0.5, 0, 0.5], ["Te", "2m", 0.2597, 0, 0.6998], ["Te", "2n", 0.2835, 0.5, 0.3031]], "relaxed_in": "r²SCAN+rVV10", "starting_structure": "a calculated one from the Alexandria database"}, "ground_state": {"method": "r²SCAN+rVV10", "program": "our DFT code", "energy_above_hull_meV_per_atom": 57, "magnetic_order": "antiferromagnetic"}, "notes_on_the_results": {"notes": ["Part of U 6d lies far down, among the s bands, which pull its lower mark down to −9.9 eV, and can pull its centre too, which comes out at −2.95 eV, so neither is given as a value.", "The highest energy at which Rb 4p holds most of the states is −10.61 eV, with no empty range between that and the next filled states.", "The remaining notes are on the crystal's structure and ground state.", "In r²SCAN+rVV10, a gap as narrow as this crystal's is often half the real one, or less."]}, "run_times": {"this_property": ["Our DFT code, r²SCAN+rVV10 single point with density of states (16 atoms, 4×4×4 k-mesh, 336-point k-mesh for the density of states, spin-polarised): 4.2 min on 16 vCPUs (Intel Xeon)."]}}